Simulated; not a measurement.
{"formula": "Ba3(BO3)2", "space_group": "R-3c", "property": "Seebeck coefficient against doping and temperature", "of": {"carriers": "electrons"}, "method": {"name": "Boltzmann equation at a constant relaxation time, on r²SCAN's bands with spin–orbit coupling", "program": "The DFT code and BoltzTraP2 26.3.1", "known_error": "In our only tests with gaps over 1 eV in r²SCAN, on three oxides and TiCoSb, whose gaps reach 2.2 eV, it fell short of all 14 measured coefficients, typically by a third."}, "notes": ["BoltzTraP2 interpolated the bands from 117 k-points that symmetry leaves distinct, and misses further points near the edges by about 2 meV.", "Each mass is that of one parabolic band with as many electrons and the same conductivity or Seebeck coefficient.", "The values without an axis are for grains of all orientations side by side.", "While one sign of carrier conducts, the coefficient depends on how the relaxation time changes with energy, and not on its length. The second set of values has scattering in proportion to the density of states, which in doped crystals missed measurements by more, nearly always falling short, and sometimes had the wrong sign.", "Doping only moves the Fermi level in the static crystal's bands, which is crude at 10²¹ per cm³. Phonon drag and polarons are left out, and whether the crystal can be so doped or so heated isn't calculated.", "The remaining notes are on the crystal's structure and ground state.", "The gap in r²SCAN is typically 20 to 30% too narrow, by our tests."], "caution": "Some of these results are doubtful; see the notes after them.", "structure": {"cell": {"a": 9.518, "c": 13.515}, "sites": [["Ba", "18e", 0.3487, 0, 0.25], ["B", "12c", 0, 0, 0.114], ["O", "36f", 0.0059, 0.1491, 0.3864]], "relaxed_in": "r²SCAN", "starting_structure": "a calculated one from the Materials Project"}, "values": {"net_doping_per_cm3": [1e+18, 1e+19, 1e+20, 1e+21], "seebeck_coefficient_microvolt_per_K": {"300 K": [-416, -230, -130, -96], "600 K": [-625, -431, -265, -142], "900 K": [-728, -531, -340, -171]}, "seebeck_coefficient_with_scattering_by_density_of_states_microvolt_per_K": {"300 K": [-350, -166, -18, 45], "600 K": [-482, -287, -107, 19], "900 K": [-574, -376, -184, -28]}, "seebeck_coefficient_by_axis_microvolt_per_K": {"a": {"300 K": [-412, -225, -109, -64], "600 K": [-589, -395, -227, -114], "900 K": [-697, -499, -310, -155]}, "c": {"300 K": [-422, -237, -152, -114], "600 K": [-656, -462, -295, -156], "900 K": [-749, -551, -359, -179]}}, "conductivity_over_relaxation_time_1e18_per_ohm_m_s": {"300 K": [0.056, 0.54, 4.3, 22], "600 K": [0.033, 0.32, 2.8, 19], "900 K": [0.022, 0.22, 2.1, 17]}, "conductivity_over_relaxation_time_by_axis_1e18_per_ohm_m_s": {"a": {"300 K": [0.045, 0.44, 3.3, 12], "600 K": [0.023, 0.22, 1.8, 9.8], "900 K": [0.013, 0.13, 1.2, 8.3]}, "c": {"300 K": [0.076, 0.75, 6.2, 42], "600 K": [0.052, 0.52, 4.8, 39], "900 K": [0.039, 0.39, 3.8, 33]}}, "fermi_level_above_the_conduction_band_bottom_eV": {"300 K": [-0.06, 0.01, 0.11, 0.22], "600 K": [-0.21, -0.09, 0.04, 0.19], "900 K": [-0.42, -0.24, -0.06, 0.15]}, "conductivity_mass_in_electron_masses": {"300 K": [0.51, 0.52, 0.66, 1.3], "600 K": [0.87, 0.88, 1.0, 1.4], "900 K": [1.3, 1.3, 1.4, 1.7]}, "seebeck_mass_in_electron_masses": {"300 K": [0.55, 0.58, 1.1, 3.4], "600 K": [1.4, 1.4, 1.8, 2.8], "900 K": [2.1, 2.1, 2.2, 2.5]}, "highest_power_factor_over_relaxation_time_1e10_W_per_m_K2_s": {"300 K": 20, "600 K": 39, "900 K": 49}, "doping_at_that_power_factor_per_cm3": {"300 K": 1e+21, "600 K": 1e+21, "900 K": 1e+21}, "seebeck_coefficient_at_that_power_factor_microvolt_per_K": {"300 K": -96, "600 K": -144, "900 K": -171}, "with_a_coefficient_of_at_least_100_microvolt_per_K": {"highest_power_factor_over_relaxation_time_1e10_W_per_m_K2_s": {"300 K": 20}, "doping_at_that_power_factor_per_cm3": {"300 K": 9e+20}, "seebeck_coefficient_at_that_power_factor_microvolt_per_K": {"300 K": -100}}, "gap_of_these_bands_eV": 4.93}, "ground_state": {"method": "r²SCAN", "program": "dft", "energy_above_hull_meV_per_atom": 7, "magnetic_order": "none"}, "notes_on_the_results": {"notes": ["The bands have a gap of 4.93 eV, against a gap of 4.93 eV without spin–orbit coupling.", "Within 0.3 eV of their bottom, the conduction bands have minima at Γ (one valley) and at a point near k = (0.18, 0, 0.98) (6 valleys, 0.16 eV higher). Here k is in the reciprocal axes of the conventional cell. Valleys with a barrier of under 15 meV between them count as one.", "The highest power factor is sought among the dopings of 10¹⁷ to 10²¹ per cm³ that give the coefficient the carriers' own sign, and leave the Fermi level within 0.5 eV of the gap. At 300 and 900 K it is still rising at one of those limits. At 300 K its coefficient is under 100 μV/K in size, so the carriers' own conduction of heat would leave a poor thermoelectric.", "The remaining notes are on the crystal's structure and ground state.", "The crystal lies 7 meV per atom above another structure of this formula, one from our own calculations in space group C2/c."]}, "run_times": {"this_property": ["r²SCAN+SOC single point with band energies (22 atoms, 32 k-points, bands at 19 k-points): 56 s on 4 vCPUs (Intel Xeon 6975P-C).", "r²SCAN+SOC single point with band energies (22 atoms, 32 k-points, bands at 104 k-points): 55 s on 16 vCPUs (AMD EPYC).", "r²SCAN+SOC single point with band energies (22 atoms, 32 k-points, bands at 22 k-points): 3 s on one H100 GPU.", "BoltzTraP2, band interpolation and Boltzmann transport (22 atoms, 24 bands, 117 irreducible k-points): 6 s on 4 vCPUs (Intel Xeon).", "BoltzTraP2, band interpolation and search for valleys (22 atoms, 24 bands, 117 irreducible k-points): 2 s on 4 vCPUs (AMD EPYC).", "Together these used 19 vCPU-minutes and 3 s of an H100."]}}